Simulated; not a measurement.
{"formula": "CaMgGa", "space_group": "Pmmn", "property": "orbital make-up of the electronic states", "method": {"name": "r²SCAN, with Löwdin's projections of the states", "program": "our DFT code", "known_error": "In our tests on 61 crystals, our DFT code and VASP agreed within 0.05 eV on a centre and 1 point on a share nine times in ten, but another choice of orbitals often changes a share by 10 to 60% of itself, and typically moves a centre by 0.1 eV, or by 0.3 for an early metal's d and 0.7 for a metal's p."}, "notes": ["Our DFT code projects the states on free atoms' orbitals, made orthogonal by Löwdin's method, and our own script averages over energy, so counts and shares are approximate.", "A shell's centre is the mean energy of the middle 80% of its filled states, over all its element's atoms, and its marks are the means around their 10% and 90% points. Its count includes its share of the bonds, so a formally empty shell has one too.", "Energies are from the Fermi level, and states are counted down to −17 eV. A shell may have gaps between its marks, so its centre is a mean and needn't be a level. Weight in a distant band can pull a mark far out, and the centre too.", "Densities of states are of both spins, and are converged to about 5%, except beside narrow peaks and in dips. Those at the Fermi level are averaged over about 0.1 eV, so beside a steep edge they take in its tail.", "The rest of the states lies in shells that aren't named, such as most elements' outer s, or in no orbital, as between the atoms. Most metals' empty p shells aren't projected on, so their neighbours' counts and shares take in part of that weight.", "The empty d shell of Ca is projected on for the shares, and not for the counts.", "The d shell of Ca is wide enough to take in part of the neighbours' states, so its weight at the Fermi level can be too high."], "structure": {"origin_choice": 2, "cell": {"a": 4.127, "b": 4.496, "c": 7.955}, "sites": [["Ca", "2a", 0.25, 0.25, 0.1507], ["Mg", "2b", 0.25, 0.75, 0.506], ["Ga", "2a", 0.25, 0.25, 0.7409]], "relaxed_in": "r²SCAN", "starting_structure": "a calculated one from the Alexandria database"}, "values": {"filled_shells": {"Ga 4s": {"electrons_per_atom": 1.7, "centre_eV": -5.9, "lower_mark_eV": -7.1, "upper_mark_eV": -2.5}, "Ga 4p": {"electrons_per_atom": 3.5, "centre_eV": -1.49, "lower_mark_eV": -3.2, "upper_mark_eV": -0.3}}, "states_at_the_fermi_level_per_eV_per_atom": 0.41, "mean_states_per_eV_per_atom_in_ranges_from_the_fermi_level": {"−1.5 to 0 eV": 0.6, "−0.3 to 0 eV": 0.5, "0 to 0.3 eV": 0.33, "0 to 1.5 eV": 0.49}, "shares_at_the_fermi_level_percent": {"Ga 4p": 63, "Ca 3d": 26, "Ga 4s": 1, "the rest": 10}, "states_at_the_fermi_level_per_eV_per_atom_of_its_element": {"Ca 3d": 0.32, "Ga 4s": 0.015, "Ga 4p": 0.77}}, "ground_state": {"method": "r²SCAN", "program": "our DFT code", "energy_above_hull_meV_per_atom": 0, "magnetic_order": "none"}, "notes_on_the_results": {"notes": ["Within 1.5 eV of the Fermi level the density of states, per eV and atom and averaged over about 0.1 eV, is highest (0.78) at +1.10 eV. Within 1.5 eV of the Fermi level it is lowest (0.28) at +0.55 eV."]}, "run_times": {"this_property": ["Our DFT code, r²SCAN single point with density of states, 2 runs (6 atoms, 360 k-points, 2,160-point k-mesh for the density of states): 12 to 16 s each on 16 vCPUs (AMD EPYC).", "Of these, the runs added for the analysis of the shells (methods run: r²SCAN) used 3.2 vCPU-minutes.", "Of these, the runs added for the analysis of the Fermi level (methods run: r²SCAN) used 4.3 vCPU-minutes.", "A calculation may also rest on runs that weren't added for it."]}}